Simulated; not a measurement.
{"formula": "Ag2CoCr2S6", "space_group": "C2/m", "property": "plasma frequency and Fermi velocity", "method": {"name": "r²SCAN", "program": "The DFT code and BoltzTraP2 26.3.1", "known_error": "In our tests on 28 metals, its plasma frequencies missed the measured ones by 13% in the median and were mostly too high, most of all in the magnets Fe and FeSn, at 1.7 and 2.6 times the measured."}, "notes": ["BoltzTraP2 interpolated the bands from 753 irreducible k-points. The sums over the Fermi surface are at 300 K, without spin–orbit coupling. The plasma frequency is Drude's, unscreened. All electrons are taken to have one mean free path λ, which isn't calculated. Correlations that make electrons heavier are left out.", "These are the figures of the magnetic order that is given, and can change much with that order.", "The remaining notes are on the crystal's structure and ground state.", "r²SCAN can give a metal moments that are too large, or that the real one lacks, and can choose the wrong order."], "caution": "Some of these results are doubtful; see the notes after them.", "structure": {"cell": {"a": 5.973, "b": 9.988, "c": 7.274, "beta": 100.34}, "sites": [["Ag", "4g", 0, 0.1558, 0], ["Co", "2c", 0, 0, 0.5], ["Cr", "4h", 0, 0.3483, 0.5], ["S", "4i", 0.3507, 0, 0.6891], ["S", "8j", 0.1223, 0.163, 0.3278]], "relaxed_in": "r²SCAN", "starting_structure": "a calculated one from the Alexandria database"}, "values": {"plasma_frequency_eV": 0.28, "rms_fermi_velocity_1e5_m_per_s": 1.06, "resistivity_times_mean_free_path_1e-16_ohm_m2": 686, "lowest_plasma_frequency_eV": 0.21, "highest_plasma_frequency_eV": 0.36, "resistivity_times_mean_free_path_along_best_axis_1e-16_ohm_m2": 430, "resistivity_times_mean_free_path_along_worst_axis_1e-16_ohm_m2": null, "spin_polarisation_of_current_percent": 93}, "ground_state": {"method": "r²SCAN", "program": "dft", "energy_above_hull_meV_per_atom": 68, "magnetic_order": "ferromagnetic", "kind_of_order_is_decided_in_this_method": false}, "notes_on_the_results": {"notes": ["The plasma frequency is 0.36 eV at 12° from the normal to the bc plane, 0.26 at 12° from c and 0.21 along b, with a root mean square of 0.28.", "The resistivity times λ is 430 × 10⁻¹⁶ Ω m² at 13° from the normal to the bc plane, 739 at 13° from c and 1400 along b, with a harmonic mean of 686. A product of over 999 isn't given as a value, since it is only rough, and the k-mesh's noise can make it far too low.", "The mean plasma frequency is 0.28 eV for the majority spin and 0.05 eV for the minority spin, which add in squares. In these sums the two spins have 0.05 and 0.00 states per eV and atom. With one relaxation time, the current's spin polarisation is 93%, in favour of the majority spin.", "In this method it has few carriers, whose number rests on a slight overlap of the bands, so these figures are only rough.", "The remaining notes are on the crystal's structure and ground state.", "The magnetic order is undecided, since the lowest states are too close to rank with confidence.", "The ground state's bands, in r²SCAN, touch or overlap only slightly, and that functional can close a real gap."]}, "run_times": {"this_property": ["r²SCAN single point with band energies, 6 runs (11 atoms, 512 k-points, spin-polarised): from 33 s (bands at 107 k-points) to 47 s (bands at 377 k-points) on 16 vCPUs (AMD EPYC), summing to 4.1 min.", "BoltzTraP2, band interpolation and Boltzmann transport, 3 runs (11 atoms, 5 bands): from 3 s (275 irreducible k-points) to 6 s (753 irreducible k-points) on 4 vCPUs (AMD EPYC), summing to 13 s.", "Together these used 66 vCPU-minutes."]}}